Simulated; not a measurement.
{"formula": "ScPt6Sb", "space_group": "P4/mmm", "property": "relaxed structure and formation energy", "method": {"name": "r²SCAN", "program": "our DFT code", "known_error": "On alloys and other crystals with few anions or none in our tests, it missed measured formation enthalpies by 0.05 eV per atom and volumes by 1.5% on average. Its competing phases and elements may have used any of our builds. Put on one zero, their energies agreed within 0.13 meV per atom in nine of ten, but about one magnetic run in fifty ended in another state."}, "notes": ["A learned potential took the relaxation's first steps, and DFT finished it. No distortion of lower symmetry was looked for, except any that an order of spins or orbitals brings, so the crystal may be unstable against one.", "The values with spin–orbit coupling rest on a further run, with no atom moved. All the others leave it out. In our tests on six compounds, our DFT code and VASP differed by 0.01 eV per atom on average in the coupling's effect on the formation energy.", "The hull is built from a list of measured and predicted phases of these elements, in the same method. Most of those were relaxed by a learned potential and then loosely by DFT, which in a few left the potential's cell as it was.", "In our tests the cohesive energies of 22 transition metals missed by 0.4 eV per atom on average, and a compound carries its elements' errors in proportion.", "The states at the Fermi level are averaged over about 0.1 eV.", "A label such as Pt1 counts that element's sites, in the structure's order.", "The formation energy is relative to hcp Sc (ferromagnetic in r²SCAN, unlike the real metal; the moments lower that metal by about 40 meV per Sc atom), fcc Pt and rhombohedral Sb.", "Our list of phases has no other structure of this formula, so none was compared."], "values": {"formation_energy_eV_per_atom": -0.655, "energy_above_hull_meV_per_atom": 60, "cohesive_energy_eV_per_atom": 5.74, "band_gap_eV": 0.0, "states_at_fermi_level_per_eV_per_atom": 0.4, "unenhanced_sommerfeld_coefficient_mJ_per_K2_per_mol_of_atoms": 0.94, "density_g_per_cm3": 17.16, "volume_Å3_per_atom": 16.17, "magnetic_order": "none", "formation_energy_with_spin_orbit_eV_per_atom": -0.618, "band_gap_with_spin_orbit_eV": 0.0, "states_at_fermi_level_with_spin_orbit_per_eV_per_atom": 0.38, "dimensions_of_bonding": 3, "is_polar": false, "nearest_neighbours_Å": {"Pt–Pt": 2.81, "Sc–Pt": 2.81, "Pt–Sb": 2.83}, "neighbours": {"Sc": "12 Pt (8 at 2.81 and 4 at 2.83 Å) [cuboctahedron]", "Pt1": "8 Pt at 2.81 Å and 4 Sc at 2.83 Å [cuboctahedron]", "Pt2": "4 Sb at 2.83 Å and 8 Pt at 2.87 Å [cuboctahedron]", "Pt3": "2 Sc at 2.81 Å, 8 Pt (2 at 2.81, 4 at 2.83 and 2 at 2.87 Å) and 2 Sb at 2.87 Å [cuboctahedron]", "Sb": "12 Pt (4 at 2.83 and 8 at 2.87 Å) [cuboctahedron]"}, "shortest_distances_of_other_pairs_Å": {"Sc–Sc": 4.0, "Sb–Sb": 4.0}, "lowest_mixture_of_other_formulas": [{"formula": "ScPt5Sb", "space_group": "P4/mmm", "share_of_atoms": 0.875, "formation_energy_eV_per_atom": -0.818, "structure_is_by_analogy": true}, {"formula": "Pt", "share_of_atoms": 0.125}], "energy_above_that_mixture_meV_per_atom": 60}, "structure": {"cell": {"a": 3.999, "c": 8.092}, "sites": [["Sc", "1a", 0, 0, 0], ["Pt", "1c", 0.5, 0.5, 0], ["Pt", "1d", 0.5, 0.5, 0.5], ["Pt", "4i", 0, 0.5, 0.2449], ["Sb", "1b", 0, 0, 0.5]], "relaxed_in": "r²SCAN", "before_relaxation": {"source": "a calculated one from the Alexandria database", "space_group": "P4/mmm", "cell": {"a": 4.033, "c": 8.143}, "sites": [["Sc", "1a", 0, 0, 0], ["Pt", "1c", 0.5, 0.5, 0], ["Pt", "1d", 0.5, 0.5, 0.5], ["Pt", "4i", 0, 0.5, 0.2442], ["Sb", "1b", 0, 0, 0.5]]}}, "notes_on_the_results": {"notes": ["The relaxed crystal is itself among the listed phases, one from Alexandria.", "No lower state came from starting with parallel spins."]}, "run_times": {"relaxation_and_ground_state": ["The learned potential PET-MAD, first guess at the structure, which DFT may not use (8 atoms): 11 s on 4 vCPUs (AMD EPYC).", "Our DFT code, r²SCAN single point, 5 runs (8 atoms): from 7 s (294 k-points, light settings) to 14 s (648 k-points) on 4 vCPUs (AMD EPYC), summing to 55 s.", "Our DFT code, r²SCAN relaxation (8 atoms, 294 k-points, 6 steps): 16 s on 4 vCPUs (AMD EPYC).", "Our DFT code, r²SCAN single point with band energies (8 atoms, 384 k-points, bands at 164 k-points): 18 s on 4 vCPUs (AMD EPYC).", "Our DFT code, r²SCAN single point with density of states (8 atoms, 144 k-points, 1,152-point k-mesh for the density of states): 17 s on 4 vCPUs (AMD EPYC).", "Our DFT code, r²SCAN+SOC single point with density of states (8 atoms, 144 k-points, 1,152-point k-mesh for the density of states): 18 s on 16 vCPUs (AMD EPYC).", "Together these used 13 vCPU-minutes."]}}